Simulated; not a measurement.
{"material": "amorphous Hf₄₀La₂₅Ta₂₃Sr₁₂ oxide", "nominal_atomic_percent": {"Hf": 13.94, "La": 8.71, "O": 65.16, "Sr": 4.18, "Ta": 8.01}, "how_its_cells_were_made": "The learned potential PET-MAD-S 1.6 cooled 6 melts of about 100 atoms (starting temperature 4300 to 4500 K) at 94 to 99 K/ps, with its pressure corrected to DFT's, to 45% of their starting temperature, and then to 300 K in a few ps. VASP, in r²SCAN+rVV10 without spin, then relaxed each glass's atoms and volume at 0 K. Springs kept the hot anions from pairing. So fast a quench leaves more disorder than a real glass has, and the composition may really crystallise or unmix.", "cell": "Number 1 of 6. One cell's values scatter about the glass's.", "atoms_in_the_cell": {"Hf": 14, "La": 8, "O": 64, "Sr": 4, "Ta": 8}, "structure": {"method": "A learned potential's quench, last relaxed in r²SCAN+rVV10 by our DFT code.", "cubic_cell_side_angstrom": 11.025, "positions_angstrom": {"Hf": [[9.69, 2.71, 9.92], [3.25, 3.0, 4.33], [4.24, 3.8, 7.74], [10.92, 6.36, 1.49], [6.19, 2.12, 2.73], [10.66, 9.77, 2.76], [8.41, 0.28, 1.3], [2.38, 8.62, 1.07], [5.5, 6.35, 9.82], [8.09, 8.04, 0.41], [7.32, 4.13, 5.2], [5.57, 0.95, 6.02], [2.01, 1.86, 8.97], [5.26, 9.85, 0.44]], "La": [[10.48, 10.09, 9.69], [10.58, 2.97, 3.13], [5.7, 1.9, 10.13], [5.38, 6.54, 2.37], [9.09, 6.74, 4.49], [10.92, 3.93, 6.62], [2.14, 6.74, 9.16], [3.58, 9.79, 4.28]], "O": [[4.07, 4.1, 5.76], [0.31, 6.2, 5.06], [0.37, 5.73, 8.12], [3.56, 2.89, 9.73], [9.24, 7.07, 7.07], [2.77, 7.31, 5.0], [3.69, 1.16, 5.12], [0.02, 2.13, 8.57], [7.15, 5.85, 0.67], [0.93, 4.83, 2.24], [5.78, 10.95, 3.93], [7.81, 2.64, 9.3], [1.72, 7.28, 2.6], [5.25, 8.01, 8.46], [2.68, 8.45, 7.6], [3.47, 0.16, 0.95], [5.82, 4.27, 9.39], [5.43, 8.35, 4.4], [8.43, 3.56, 6.89], [1.33, 7.1, 0.21], [8.71, 8.47, 9.51], [9.87, 10.34, 7.29], [10.66, 9.73, 4.77], [4.36, 2.73, 2.66], [10.71, 0.66, 2.03], [6.32, 2.4, 4.79], [3.54, 5.12, 3.34], [7.33, 8.2, 2.49], [3.45, 8.82, 10.33], [4.22, 8.77, 2.0], [6.42, 3.21, 0.86], [8.06, 8.9, 5.31], [8.59, 10.55, 3.33], [6.21, 4.65, 6.94], [4.2, 5.96, 0.28], [7.5, 0.23, 6.14], [0.12, 8.06, 8.87], [9.41, 4.63, 9.03], [10.25, 7.8, 2.67], [6.9, 6.05, 4.81], [2.28, 3.15, 7.49], [9.67, 6.66, 10.93], [4.84, 10.16, 6.78], [7.49, 6.24, 8.94], [5.23, 10.62, 9.6], [10.16, 1.53, 5.28], [4.04, 5.71, 8.36], [1.07, 10.01, 0.39], [9.24, 0.91, 10.63], [9.52, 9.52, 0.99], [6.01, 7.93, 0.07], [8.3, 2.15, 2.32], [1.45, 3.92, 4.67], [1.3, 1.89, 10.96], [6.21, 0.6, 1.36], [6.88, 4.21, 3.06], [1.89, 1.99, 2.75], [5.32, 2.03, 7.65], [2.58, 0.02, 8.57], [1.72, 10.01, 2.76], [9.23, 5.4, 2.4], [9.28, 4.3, 4.72], [9.63, 3.64, 0.63], [7.31, 9.94, 0.2]], "Sr": [[2.99, 3.96, 1.03], [7.34, 9.05, 7.68], [0.55, 8.21, 6.45], [4.87, 6.65, 6.15]], "Ta": [[7.94, 4.3, 1.44], [1.71, 0.69, 1.38], [6.95, 9.4, 3.92], [1.9, 5.97, 3.98], [9.35, 10.95, 5.62], [7.5, 4.35, 8.37], [9.72, 6.69, 8.83], [3.94, 9.57, 8.43]]}}, "density": {"method": "The volume that VASP's r²SCAN+rVV10 gave after the learned potential's quench.", "known_error": "It was 4% from the measured density (root mean square) in 45 oxide glasses and dense films.", "g_per_cm3": 7.97}, "thermal_conductivity": {"method": "Calculated by the harmonic theory of Allen and Feldman, in r²SCAN+rVV10 without spin, by our plane-wave PAW DFT code. That relaxed the cell's atoms again at its volume, to 0.003 eV/Å, and found its force constants by perturbation theory, at 500 eV and Γ. They were interpolated to 4×4×4 wavevectors, with the long-ranged forces of the Born charges. A mode's diffusivity sums its couplings to the others by the heat flux, and we gave that sum's delta function a Gaussian's standard deviation of 1 meV, which is four spacings of the lower half of the modes. The modes have Bose–Einstein statistics, and the structure is frozen at every temperature. Anharmonicity, the long free paths of sound waves, any electrons' heat and a film's interfaces are left out.", "known_error": "It usually reads low, and it failed its check on films. For about 55 bulk oxide glasses at room temperature, it gave a median 0.8 of the measured value, and 0.65 to 1.1 for eight in ten. About a quarter of those were measured as diffusivities, which we multiplied by our own heat capacities. For 19 oxide and nitride films the median was 0.8 too, but that range was 0.5 to 1.6, and it predicted the changes between one laboratory's films no better than assuming none. In–Zn and In–Ga–Zn oxides read 0.45 to 0.75, and no oxide of Hf or Zr could be checked. Other temperatures are nearly unchecked, and the cold values can be much lower still, as Si₃N₄'s was at 100 K.", "at_300_k_w_per_m_k": 0.767, "along_x_y_and_z_at_300_k_w_per_m_k": [0.798, 0.75, 0.752], "by_temperature_w_per_m_k": {"100 K": 0.407, "150 K": 0.544, "200 K": 0.644, "250 K": 0.716, "300 K": 0.767, "400 K": 0.83, "500 K": 0.865, "600 K": 0.886}}, "dielectric_response": {"method": "Perturbation theory in r²SCAN+rVV10 by our DFT code, on a shifted 2×2×2 mesh, with the ions' part from the harmonic modes at Γ. One soft mode can dominate that part in a cell.", "known_error": "These weren't themselves checked against measurements. In 356 oxide cells both constants were a median 2% above those of a method in VASP, whose static constant erred by about 25% against measured oxides. That one was 1.6 to 1.8 times too high for five of nine films with much La or Zr, and only 0.4 to 0.6 of the four highest measured constants, those of Nb₂O₅, SrTa₂O₆, LaLuO₃ and a bismuth borate.", "electronic_dielectric_constant": 4.25, "static_dielectric_constant": 21.3, "mean_born_charges_e": {"Hf": 4.89, "La": 4.33, "O": -2.48, "Sr": 2.62, "Ta": 5.6}}, "run_times": ["r²SCAN+rVV10 relaxation, perturbation theory with a field and Allen–Feldman sums in our DFT code (98 atoms): 706 s on 16 vCPUs (AMD EPYC)."]}